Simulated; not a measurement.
{"formula": "C18H8F2S2", "space_group": "P2_1/c", "property": "effective masses", "method": {"name": "r²SCAN+rVV10 without spin–orbit coupling or phonons, as the bare bands' conductivity masses, averaged over each edge's carriers at 300 K", "program": "The DFT code and BoltzTraP2 26.3.1"}, "notes": ["A carrier's mass is the harmonic mean over directions.", "The distance to the next band is the least at one k-point, among the states within 0.1 eV of the edge.", "A density-of-states mass gives the effective density of states at 300 K, and can lie under the conductivity mass where a band isn't parabolic.", "The remaining notes are on the crystal's structure and ground state.", "In a crystal of molecules, the gap in r²SCAN+rVV10 was typically 35 to 45% narrower than by G₀W₀ in our tests."], "caution": "Some of these results are doubtful; see the notes after them.", "structure": {"cell": {"a": 7.718, "b": 3.834, "c": 21.45, "beta": 92.35}, "sites": [["C", "4e", 0.0619, 0.0988, 0.4432], ["C", "4e", 0.0948, 0.6113, 0.646], ["C", "4e", 0.1138, 0.6666, 0.0441], ["C", "4e", 0.1552, 0.041, 0.2015], ["C", "4e", 0.1717, 0.5639, 0.9865], ["C", "4e", 0.2046, 0.6647, 0.5959], ["C", "4e", 0.3271, 0.1467, 0.2067], ["C", "4e", 0.3773, 0.5546, 0.602], ["C", "4e", 0.4366, 0.1025, 0.157], ["H", "4e", 0.0701, 0.0761, 0.2399], ["H", "4e", 0.3763, 0.2668, 0.2496], ["H", "4e", 0.4635, 0.5923, 0.564], ["H", "4e", 0.4303, 0.6926, 0.3386], ["S", "4e", 0.1167, 0.2417, 0.3697], ["F", "4e", 0.3373, 0.6225, 0.972]], "relaxed_in": "r²SCAN+rVV10", "starting_structure": "a measured one from the Crystallography Open Database"}, "values": {"electron_mass_mₑ": 4.7, "electron_masses_by_direction_mₑ": {"along b": 2.7, "at 16° from [101]": 4.3, "at 34° from a": 25}, "electron_density_of_states_mass_mₑ": 4.2, "effective_density_of_conduction_states_at_300_K_per_cm3": 2.2e+20, "conduction_bottom_at": "Γ", "distance_to_the_next_conduction_band_eV": 0.0, "hole_mass_mₑ": 5.1, "hole_masses_by_direction_mₑ": {"at 3° from c": 3.5, "along b": 5.4, "at 3° from the normal to the bc plane": 8.1}, "hole_density_of_states_mass_mₑ": 3.9, "effective_density_of_valence_states_at_300_K_per_cm3": 1.9e+20, "valence_top_at": "Γ", "distance_to_the_next_valence_band_eV": 0.0}, "ground_state": {"method": "r²SCAN+rVV10", "program": "dft", "energy_above_hull_meV_per_atom": 198, "magnetic_order": "none"}, "notes_on_the_results": {"notes": ["A check of the slopes at some points suggests that the interpolation makes the electrons about 10% too heavy."], "on_the_method": {"known_error": "We have no test on crystals of molecules or on bands as narrow as its electrons' and holes', whose masses depend strongly on the functional, and whose real carriers often hop as small polarons."}}, "run_times": {"this_property": ["r²SCAN+rVV10 single point with band energies, 5 runs (60 atoms, 18 k-points): from 19 s (bands at 26 k-points) to 3.1 min (bands at 320 k-points) on 16 vCPUs (Intel Xeon), summing to 8.6 min.", "BoltzTraP2, band interpolation and Boltzmann transport (60 atoms, 6 bands, 119 irreducible k-points): 3 s on 4 vCPUs (AMD EPYC).", "Together these used 2.3 vCPU-hours."]}}